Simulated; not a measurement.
{"formula": "RbIn3Br6", "space_group": "P2_1/c", "property": "orbital make-up of the electronic states", "method": {"name": "r²SCAN+rVV10, with Löwdin's projections of the states", "program": "our DFT code", "known_error": "In our tests on 61 crystals, our DFT code and VASP agreed within 0.05 eV on a centre and 1 point on a share nine times in ten, but another choice of orbitals often changes a share by 10 to 60% of itself, and typically moves a centre by 0.1 eV, or by 0.3 for an early metal's d and 0.7 for a metal's p."}, "notes": ["Our DFT code projects the states on free atoms' orbitals, made orthogonal by Löwdin's method, and our own script averages over energy, so counts and shares are approximate.", "A shell's centre is the mean energy of the middle 80% of its filled states, over all its element's atoms, and its marks are the means around their 10% and 90% points. Its count includes its share of the bonds, so a formally empty shell has one too.", "Energies are from the valence-band top, and states are counted down to −17 eV. A shell may have gaps between its marks, so its centre is a mean and needn't be a level. Weight in a distant band can pull a mark far out, and the centre too.", "The shares of the highest filled and the lowest empty state are means over any states that are degenerate with them. Those within 0.3 eV can differ, since a flatter band nearby can outweigh that state.", "The rest of the states lies in shells that aren't named, such as most elements' outer s, or in no orbital, as between the atoms. Most metals' empty p shells aren't projected on, so their neighbours' counts and shares take in part of that weight.", "These states are calculated without spin–orbit coupling, which would split Br 4p, In 5p and Rb 4p.", "The remaining notes are on the crystal's structure and ground state.", "The gap of a halide in r²SCAN+rVV10 is typically 25 to 35% too narrow, by our tests."], "values": {"filled_shells": {"Rb 4p": {"electrons_per_atom": 6.0, "centre_eV": -10.33, "lower_mark_eV": -10.4, "upper_mark_eV": -10.3}, "In 5s": {"electrons_per_atom": 1.6, "centre_eV": -2.95, "lower_mark_eV": -6.6, "upper_mark_eV": -0.2}, "In 5p": {"electrons_per_atom": 1.1, "centre_eV": null, "lower_mark_eV": null, "upper_mark_eV": -1.7}, "Br 4p": {"electrons_per_atom": 5.4, "centre_eV": -2.31, "lower_mark_eV": -4.1, "upper_mark_eV": -1.2}}, "shares_within_0.3_eV_of_the_valence_band_top_percent": {"Br 4p": 47, "In 5s": 46, "In 5p": 5, "the rest": 2}, "shares_within_0.3_eV_of_the_conduction_band_bottom_percent": {"In 5s": 47, "Br 4p": 38, "In 5p": 7, "the rest": 9}, "shares_of_the_highest_filled_state_percent": {"Br 4p": 47, "In 5s": 46, "In 5p": 5, "the rest": 2}, "shares_of_the_lowest_empty_state_percent": {"In 5s": 44, "Br 4p": 35, "In 5p": 11, "the rest": 10}}, "structure": {"cell": {"a": 7.177, "b": 8.88, "c": 12.249, "beta": 119.17}, "sites": [["Rb", "2a", 0, 0, 0], ["In", "2d", 0.5, 0, 0.5], ["In", "4e", 0.1926, 0.0771, 0.7353], ["Br", "4e", 0.1507, 0.1515, 0.4704], ["Br", "4e", 0.2674, 0.7504, 0.9035], ["Br", "4e", 0.4259, 0.0918, 0.2734]], "relaxed_in": "r²SCAN+rVV10", "starting_structure": "a calculated one from the Alexandria database"}, "ground_state": {"method": "r²SCAN+rVV10", "program": "our DFT code", "energy_above_hull_meV_per_atom": 40, "magnetic_order": "none"}, "notes_on_the_results": {"notes": ["Part of In 5p lies far down, among the s bands, which pull its lower mark down to −14.8 eV, and can pull its centre too, which comes out at −5.57 eV, so neither is given as a value.", "The highest energy at which Rb 4p holds most of the states is −10.29 eV, and the next band begins 4.40 eV above that."]}, "run_times": {"this_property": ["Our DFT code, r²SCAN+rVV10 single point with density of states (20 atoms, 36 k-points, 336-point k-mesh for the density of states): 1.7 min on 16 vCPUs (Intel Xeon)."]}}